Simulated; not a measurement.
{"formula": "FePt9Al2", "space_group": "P4/mmm", "property": "electric field gradients and quadrupole couplings", "method": {"name": "r²SCAN", "program": "dft", "known_error": "These runs use the DFT code's usual PAW data, as the ground state did."}, "notes": ["The gradients are for atoms at rest. Vzz is the tensor's principal value of largest size. A coupling is the size of eQVzz/h, for the isotope's tabulated quadrupole moment Q (Stone, IAEA, INDC(NDS)-0833, 2021). A site's number counts its element's sites in the structure's order.", "Spin–orbit coupling is left out, which can move the gradients at and beside Pt. In our tests it moved some heavy elements' by next to nothing, and Bi's in Bi₂Se₃ by over half.", "The gradients are those of the magnetic state, whose order, uneven filling of the orbitals or slight distortion can give a site a gradient or an asymmetry that the structure's symmetry forbids. Where it makes a site's atoms differ, the largest is given. An NQR line leaves out the hyperfine field of that order, which would split it.", "The remaining notes are on the crystal's structure and ground state.", "r²SCAN puts the magnetic metals Cr, Fe and Co too low in energy beside many of their compounds, so one that has been made can seem unstable, most of all where that element is among its competing phases.", "r²SCAN can give a metal moments that are too large, or that the real one lacks, and can choose the wrong order."], "caution": "Some of these results are doubtful; see the notes after them.", "values": {"sites": {"Fe": {"Vzz_1e21_V_per_m2": -0.87, "asymmetry": 0.23}, "Pt1": {"Vzz_1e21_V_per_m2": -7.39, "asymmetry": 0.14, "Vzz_axis": "along c"}, "Pt2": {"Vzz_1e21_V_per_m2": -12.6, "asymmetry": 0.14, "Vzz_axis": "at right angles to c"}, "Pt3": {"Vzz_1e21_V_per_m2": -10.4, "asymmetry": 0.03, "Vzz_axis": "along c"}, "Pt4": {"Vzz_1e21_V_per_m2": -7.86, "asymmetry": 0.03, "Vzz_axis": "at right angles to c"}, "Al": {"Vzz_1e21_V_per_m2": -0.03}}}, "structure": {"cell": {"a": 3.886, "c": 11.677}, "sites": [["Fe", "1a", 0, 0, 0], ["Pt", "1c", 0.5, 0.5, 0], ["Pt", "2e", 0, 0.5, 0.5], ["Pt", "2h", 0.5, 0.5, 0.3337], ["Pt", "4i", 0, 0.5, 0.1667], ["Al", "2g", 0, 0, 0.3334]], "relaxed_in": "r²SCAN", "starting_structure": "a calculated one from the Alexandria database"}, "ground_state": {"method": "r²SCAN", "program": "dft", "energy_above_hull_meV_per_atom": 10, "magnetic_order": "antiferromagnetic"}, "notes_on_the_results": {"notes": ["By Löwdin's projections in the DFT code, Pt2's d orbitals hold 8.96 electrons, and dxy + dx²−y² − (dxz + dyz)/2 − dz² is +0.05, with z along the axis of Vzz; Pt3's d orbitals hold 8.96 electrons, and dxy + dx²−y² − (dxz + dyz)/2 − dz² is +0.06, with z along the axis of Vzz; Pt4's d orbitals hold 8.98 electrons, and dxy + dx²−y² − (dxz + dyz)/2 − dz² is +0.07, with z along the axis of Vzz. These counts move charge from anions to cations, so they compare only between sites with like neighbours, and to about 0.03 electron. A positive imbalance makes Vzz more positive, but uneven p orbitals, which aren't counted, often outweigh it.", "The gradient at Pt1, Pt2, Pt3 and Pt4 is what is left of large parts that cancel.", "At Fe and Al, a coarser mesh of k-points may change the gradient by up to a quarter, or by 0.04 × 10²¹ V/m² where it is small.", "We haven't compared a gradient at Pt1, Pt2, Pt3 and Pt4 with measurement, so the known error doesn't cover it.", "At Al the asymmetry comes out as 0.12, and 27Al's coupling and highest NQR line as 0.105 and 0.031 MHz. Only Vzz is given as a value, and it shows only that the gradient is near zero, since in a metal so small a one may be mostly the k-mesh's noise."]}, "run_times": {"this_property": ["r²SCAN single point with electric field gradients (24 atoms, 528 k-points, spin-polarised): 4.0 min on 16 vCPUs (Intel Xeon).", "r²SCAN single point with electric field gradients on a coarser k-mesh as a check (24 atoms, 320 k-points, spin-polarised): 2.7 min on 16 vCPUs (Intel Xeon).", "r²SCAN single point (24 atoms, 320 k-points, spin-polarised): 76 s on 16 vCPUs (AMD EPYC).", "Together these used 2.1 vCPU-hours."]}}